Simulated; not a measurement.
{"formula": "CsNbB2O6", "space_group": "Pmn2_1", "property": "relaxed structure and ground state", "method": {"name": "r²SCAN", "program": "ABINIT 10.8.3", "in_general": "The crystal is relaxed with density functional theory in ABINIT, a plane-wave PAW code, using r²SCAN, a meta-GGA functional, with spin. DFT starts from a learned potential's guess (PET-MAD or PET-OMat) where that lies near the starting structure, and from the starting structure too where the guess goes far. A few collinear magnetic orders are tried wherever a moment survives, and the relaxation keeps the starting symmetry unless such an order lowers it. All this is at 0 K, for perfectly ordered crystals, without zero-point energy, spin–orbit coupling, a Hubbard U or long-range dispersion forces. ABINIT's PAW files are the JTH set, which was made with PBE.", "caveats": ["With this program's PAW files, the formation energies of some oxides, nitrides and fluorides lay 0.04 to 0.07 eV per atom from another program's in tests."]}, "structure": {"cell": {"a": 7.582, "b": 3.995, "c": 9.77}, "sites": [["Cs", "2a", 0, 0.0307, 0], ["Nb", "2a", 0, 0.3881, 0.3899], ["B", "4b", 0.1632, 0.5106, 0.6783], ["O", "2a", 0, 0.5335, 0.7442], ["O", "2a", 0, 0.9386, 0.3888], ["O", "4b", 0.1762, 0.4419, 0.5431], ["O", "4b", 0.191, 0.4365, 0.2555]], "relaxed_in": "r²SCAN", "starting_structure": "a measured one from the Crystallography Open Database", "before_relaxation": {"space_group": "Pmn2_1", "cell": {"a": 7.527, "b": 3.988, "c": 9.717}, "sites": [["Cs", "2a", 0, 0.073, 0], ["Nb", "2a", 0, 0.3852, 0.3913], ["B", "4b", 0.1633, 0.509, 0.6784], ["O", "2a", 0, 0.535, 0.7453], ["O", "2a", 0, 0.94, 0.3904], ["O", "4b", 0.1782, 0.446, 0.5432], ["O", "4b", 0.1902, 0.437, 0.2677]]}}, "values": {"volume_Å3_per_atom": 14.79, "density_g_per_cm3": 3.85, "formation_energy_eV_per_atom": -2.71, "band_gap_eV": 3.81, "least_direct_gap_eV": 3.99, "magnetic_order": "none"}, "measured": ["Measured at an unlisted temperature: a = 7.527 Å, b = 3.988 Å and c = 9.717 Å (Akella and Keszler, Journal of Solid State Chemistry, 1995; COD 1510644). The relaxed volume is 1.5% larger. In the measured cell, the relaxed fractional coordinates put every atom within 0.18 Å of its measured place."], "notes_on_the_results": {"notes": ["Relaxed CsNbB₂O₆: space group Pmn2_1, 20 atoms in the primitive cell, 14.79 Å³ per atom, 3.85 g/cm³", "Neighbours: Cs has 8 O at 3.13 to 3.31 Å [5 more O at 3.74 to 3.83 Å]. Nb has 6 O at 1.80 to 2.20 Å [NbO₆ octahedron, uneven bonds, angles 83 to 96°]. B has 3 O (2 at 1.35 and 1 at 1.40 Å). O1 has 2 B at 1.40 Å (125° apart) and 2 Cs at 3.19 and 3.21 Å. O2 has 2 Nb at 1.80 and 2.20 Å (179° apart). O3 has 1 B at 1.35 Å, 1 Nb at 2.02 Å (B–O–Nb 134°) and 2 Cs at 3.13 and 3.26 Å. O4 has 1 B at 1.35 Å, 1 Nb at 1.96 Å (B–O–Nb 171°) and 1 Cs at 3.31 Å. The shortest Cs–B distance is 3.59 Å, Cs–Cs 3.99 Å and Nb–Nb 3.99 Å.", "DFT ends in this structure both from the starting structure and from a learned potential's guess.", "Formation energy: −2.710 eV per atom, from bcc Cs (space group Im-3m), bcc Nb (space group Im-3m), α-rhombohedral B (space group R-3m) and O₂ molecules.", "Magnetism: no moments survive from a start with parallel spins.", "Band gap (r²SCAN): 3.81 eV, indirect, from the zone-boundary point k = (0, 0.5, 0) to Γ. The least direct gap is 3.99 eV, at Γ. Here k is in the reciprocal axes of the conventional cell."]}, "run_times": {"this_calculation": ["ABINIT, r²SCAN single point, 3 runs (20 atoms): from 5.8 min to 7.5 min (both of those: 16 k-points, spin-polarised, light settings) on 16 vCPUs, summing to 20 min.", "The learned potential PET-OMat, finite-difference Hessian to precondition DFT's relaxation, 2 runs (20 atoms): 9 to 10 s each on 4 vCPUs (AMD EPYC).", "ABINIT, r²SCAN relaxation, 2 runs (20 atoms, 5 steps): 15 min (16 k-points) and 19 min (12 k-points) on 16 vCPUs.", "ABINIT, r²SCAN single point with band energies (20 atoms, 36 k-points, bands at 103 k-points): 8.6 min on 16 vCPUs (Intel Xeon).", "Together these used 16 vCPU-hours."]}}